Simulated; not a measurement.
{"formula": "TlEuS2", "space_group": "R-3m", "property": "dilute substitutional solute", "of": {"solute": "F", "on_the_site_of": "S"}, "method": {"name": "r²SCAN+rVV10 supercell, relaxed in a fixed cell and corrected for its strain", "program": "dft", "known_error": "In pure non-magnetic metals, plain r²SCAN missed 22 measured heats of solution by 0.13 eV on average and up to 0.5, 32 changes of volume by 0.6 Å³ and up to 3.8, with transition metals' the worst, and 18 bindings with a vacancy by 0.07 eV and up to 0.2, and all three heats at saturation were 0.3 to 0.7 eV too high; no compound was checked; no magnet was checked in this functional."}, "notes": ["One atom of F took the place of one of S in an antiferromagnetic supercell of 56 atoms that repeats every 11.0 Å, and the atoms were relaxed in the fixed cell.", "The values leave out spin–orbit coupling.", "The remaining notes are on the crystal's structure and ground state.", "r²SCAN can make the volume of a compound of divalent Eu 5% too small. It also binds trivalent Eu too weakly, by about 0.6 eV for each Eu atom beyond its usual error, in our test against measurement."], "caution": "The crystal's structure or ground state is in some doubt; see the notes after the results.", "values": {"replaces": "S", "heat_of_solution_from_its_element_eV": -3.64, "chemical_potential_of_the_replaced_atom_for_that_heat_from_its_element_eV": -0.04, "heat_of_solution_at_saturation_eV": 0.27, "change_of_volume_Å3_per_solute_atom": -4.8}, "structure": {"cell": {"a": 4.145, "c": 21.399}, "sites": [["Tl", "3a", 0, 0, 0], ["Eu", "3b", 0, 0, 0.5], ["S", "6c", 0, 0, 0.2362]], "relaxed_in": "r²SCAN+rVV10", "starting_structure": "a calculated one from the Materials Project"}, "ground_state": {"method": "r²SCAN+rVV10", "program": "dft", "energy_above_hull_meV_per_atom": 34, "magnetic_order": "antiferromagnetic"}, "notes_on_the_results": {"notes": ["Its heat of solution on S is −3.64 eV, counted from F₂ molecules, so dissolving it gives off heat. By these energies the host lies above a mixture of other phases, and so can't grow in equilibrium. The conditions that those would set stand in for its growth, and of them the one that favours the solute most is taken, with a chemical potential, counted from the element at 0 K, of −0.04 eV for S, in equilibrium with solid TlS from the Materials Project and solid Tl₄S₃ from the Materials Project. At saturation the heat on S is 0.27 eV, with chemical potentials, counted from the elements at 0 K, of −3.92 eV for F and −0.04 eV for S, in equilibrium with solid TlS from the Materials Project, solid TlEu₂S₃ (structure by analogy), solid Eu₅F₁₂ from our own calculations and solid Tl₄S₃ from the Materials Project. That heat depends on how stable solid TlEu₂S₃ and solid Eu₅F₁₂ really are, for which only a predicted structure was used. The higher the heat at saturation, the less dissolves there. The other elements' sites weren't calculated, and may be cheaper. The host lies 34 meV per atom above its competing phases of other formulas, and is taken as level with them for the chemical potentials, which is a convention: setting them by the host and some of those phases could move a heat by many times that much.", "Relaxing moves the nearest atoms: 3 Eu by 0.07 Å inwards; 3 Tl by 0.06 Å outwards. The F ends 0.68 Å off the site, and as nearest neighbours has 3 Eu at 2.46 Å. By the cell's stress and the host's bulk modulus, each atom of F would shrink the crystal by 4.8 Å³, or 18% of a mean atom's volume. The F itself has next to no moment. The cell has a net moment of 0.11 μB.", "No site between the atoms was calculated. The cell was relaxed again after the F had been pushed 0.3 Å off its place, so that no symmetry could hold it. That gained no more than 0.02 eV. A lower form may still have been missed. Zero-point motion and the entropy of vibrations are left out.", "The remaining notes are on the crystal's structure and ground state.", "Its Eu has a moment of about 6 μB, which marks it as trivalent, or nearly so. The real trivalent ion has no moment in its ground state, since its orbital moment, which is left out here, cancels its spin. r²SCAN+rVV10 also puts its one empty majority-spin 4f level at or just above the Fermi level, which closes any real gap or makes it far too narrow.", "r²SCAN puts europium's filled 4f states too high, which often closes a gap. In that functional the crystal's electrons nearly fill whole bands, so the real one may well be a semiconductor.", "r²SCAN+rVV10 can choose the wrong magnetic order in a metal."]}, "run_times": {"this_property": ["Choice of a supercell: 2 s on 16 vCPUs (Intel Xeon).", "r²SCAN+rVV10 single point, 3 runs (8 atoms, 840 k-points, spin-polarised): 83 s to 2.1 min each on 16 vCPUs, summing to 5.3 min.", "r²SCAN+rVV10 single point (56 atoms, 120 k-points, spin-polarised): 11 min on 32 vCPUs (Intel Xeon).", "r²SCAN+rVV10 relaxation in a fixed cell, 3 runs (56 atoms, 12 k-points, spin-polarised): from 2.2 min (4 steps) to 6.5 min (9 steps) on 16 vCPUs (Intel Xeon), summing to 15 min.", "Together these used 11 vCPU-hours.", "Its runs, timed or not, include those on the perfect crystal, but not any shared ones behind its elements' energies and its competing phases."]}}